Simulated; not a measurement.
{"formula": "Cu2ZnGeS4", "space_group": "Pmn2_1", "property": "point defect", "of": {"defect": "S vacancy", "site": ["S", "4b", 0.2441, 0.8379, 0.8686]}, "method": {"name": "r²SCAN supercell at one k-point, searched from several starting structures in PBEsol, corrected for its size, and set against HSE06's band edges", "program": "VASP 6.6.1, with our DFT code for the band edges and the permittivity, and pydefect 0.10.1 for the correction", "known_error": "Seven anion vacancies' levels were 0.6 eV from measured ones on average; formation energies were 0.5 eV off for Schottky and Frenkel pairs, nearly all in halides, and a like calculation of neutral oxygen vacancies was 0.8 eV off."}, "notes": ["The remaining notes are on the crystal's structure and ground state.", "A real form can lie above another if it is made at high pressure or temperature. DFT can also misrank two forms, as r²SCAN puts rutile above anatase, and hcp Co above bcc.", "r²SCAN puts Cu's and Ag's filled d levels too high, so such a compound's gap is typically 0.6 to 1.1 eV too narrow, and can close."], "caution": "Some of these results are doubtful; see the notes after them.", "structure": {"cell": {"a": 7.414, "b": 6.482, "c": 6.17}, "sites": [["Cu", "4b", 0.2492, 0.17, 0], ["Zn", "2a", 0, 0.3437, 0.4924], ["Ge", "2a", 0, 0.6672, 0.9924], ["S", "2a", 0, 0.341, 0.8723], ["S", "2a", 0, 0.678, 0.3571], ["S", "4b", 0.2441, 0.8379, 0.8686]], "relaxed_in": "r²SCAN", "starting_structure": "a calculated one from the Materials Project"}, "values": {"host_band_gap_eV": 1.77, "stable_charges": [0], "further_charges_may_be_stable": true, "transition_levels": [], "formation_energy_with_fermi_level_at_valence_band_top_eV": {"0": 1.78}, "formation_energy_with_fermi_level_in_mid_gap_eV": 1.78, "growth_for_these_energies": {"favours_the_defect": "most", "chemical_potentials_from_elements_at_0_K_eV": {"S": -0.62}, "in_equilibrium_with": ["elemental Ge", "solid ZnS from the Materials Project", "solid Cu₅Ge₂S₇ (structure by analogy)"]}, "opposite_growth": {"chemical_potentials_from_elements_at_0_K_eV": {"S": -0.59}, "in_equilibrium_with": ["solid GeS₂ from the Materials Project", "solid ZnS from the Materials Project", "solid Cu₅Ge₂S₇ (structure by analogy)"], "adds_to_formation_energy_eV": 0.02}}, "ground_state": {"method": "r²SCAN", "program": "our DFT code", "energy_above_hull_meV_per_atom": 6, "magnetic_order": "none"}, "notes_on_the_results": {"notes": ["Charges from +2 to 0 were calculated, in a supercell of 64 atoms whose images lie 11.6 Å apart. There, at one mean-value k-point, away from Γ, VASP relaxed eight defect structures with PBEsol, and then, with r²SCAN, the best at each charge that the defect held. A relaxation stops, often at its first step in the second functional, once it is predicted to gain under 4 meV more in the first or 8 meV in the second, and that gain is counted. One that runs out of steps may have up to 50 meV left. The size correction (after Kumagai and Oba) uses a static permittivity of 9.3 to 10.2 by axis. Of three sites it is on the one that is lowest at a charge of +2, by 0.13 and 0.19 eV in PBEsol. Its other charges were started only there, and on another site its levels may differ.", "Aligned by the mean electrostatic potential, HSE06's valence-band top lies 0.67 eV below r²SCAN's, and its conduction-band bottom 0.17 eV above r²SCAN's, whose gap is 0.93 eV with the supercell's settings. Unless it is said below, a deep level stays put while those edges move, so its depth changes by that edge's shift.", "The defect seems to be neutral at every Fermi level, with no level in the gap.", "At a charge of 0, its nearest Ge (at first 2.25 Å away) moves about 0.5 Å inwards, its 2 nearest Cu (at first 2.28 to 2.30 Å away) move about 0.5 Å outwards, and its nearest Zn (at first 2.36 Å away) moves about 0.55 Å outwards.", "No run was made at a negative charge, since the search stops where PBEsol shows no level of the defect's own for more electrons, so such a state isn't ruled out.", "A separate search, for the crystal's doping limits, found this defect lower, with a formation energy at the valence-band top of 3.29 eV at a charge of −1 and 4.98 eV at −2, though perhaps on another site. So a stable charge or a level may be missing or wrong here.", "The remaining notes are on the crystal's structure and ground state.", "The crystal lies 6 meV per atom above another structure of this formula, one from our own calculations in space group I-4."]}, "run_times": {"this_property": ["Our DFT code, r²SCAN single point (16 atoms, 36 k-points): 16 s on 4 vCPUs (AMD EPYC).", "Our DFT code, HSE06 single point with band energies (16 atoms, 54 k-points, bands at 1 k-point): 2.0 min on 16 vCPUs (AMD EPYC).", "Our DFT code, r²SCAN single point with band energies (16 atoms, 64 k-points, bands at 4 k-points): 22 s on 4 vCPUs (AMD EPYC).", "Our DFT code, r²SCAN DFPT Γ-point phonons, permittivity and Born charges with their ground state (16 atoms, 96 k-points, 294-point k-mesh for the density and further k-points of its own for the field's response): 3.4 min on 16 vCPUs (AMD EPYC).", "pydefect, finite-size charge corrections, 5 runs: 1 to 4 s each on 4 vCPUs (AMD EPYC), summing to 11 s.", "Its runs, timed or not, include those on the perfect crystal, and any on an element, but not those behind its hull of competing phases."]}}